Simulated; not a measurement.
{"title": "Selective deposition: Ru(tmm)(CO)₃ [tricarbonyl(trimethylenemethane)ruthenium] on a layer of the inhibitor hexyne [3-hexyne] on amorphous HfO₂ with 6.7 OH per nm²", "layer": {"each_molecule_binds_by": "hexyne + H* → C₆H₁₁*", "molecules_in_the_full_cell": 3, "molecules_per_nm2": 2.5, "note": "The layer is taken as given here, whether or not it would form and last at a process's temperature."}, "notation": "A star marks what is bound to the surface, and an inhibitor's group is written as its formula in square brackets.", "series": [{"series": "Selective deposition: Ru(tmm)(CO)₃ [tricarbonyl(trimethylenemethane)ruthenium] on a layer of hexyne [3-hexyne] on each surface", "what_changes": "the surface"}, {"series": "Selective deposition: each precursor on a layer of hexyne [3-hexyne] on amorphous HfO₂ with 6.7 OH per nm²", "what_changes": "the precursor"}, {"series": "Selective deposition: Ru(tmm)(CO)₃ [tricarbonyl(trimethylenemethane)ruthenium] on a layer of each inhibitor on amorphous HfO₂ with 6.7 OH per nm²", "what_changes": "the inhibitor"}], "method": {"slab": "The slab was cut from a glass that the learned potential PET-MAD-S 1.6 quenched from the melt, and that r²SCAN+rVV10 relaxed to zero stress. Its lower part is held, and carries three split water molecules. That potential placed the water, and annealed the slab, and r²SCAN+rVV10 then chose among several forms. Learned potentials proposed the layer's packing. For this record DFT relaxed all but the 49 held atoms of the slab's 153 (Hf₂₈C₁₈H₄₄O₆₃), in a periodic cell of 11.05 by 10.82 Å at 92° (1.19 nm²) that is 32.5 Å high. Those atoms and that height are the full layer's.", "dft": "Plane-wave PAW DFT, with a cutoff of 540 eV (around which the plane waves fade out), the Γ point alone, Gaussian smearing of 0.01 eV and a dipole correction. Each gas is one molecule in a box, at the same cutoff. Structures were converged on r²SCAN+rVV10's own forces, to 0.05 eV/Å, or at worst 0.1, unless a doubt says otherwise, by our optimiser, in which a learned potential only chooses the next point. Each energy is then a single point with a search for lower electronic states, magnetic ones included. The values in HSE06-D3(BJ), optB88-vdW, rev-vdW-DF2 and ωB97M-V are such single points on r²SCAN+rVV10's structures, and not those methods' own minima or saddles.", "search": "The structures were proposed by the potential PET-MAD (PET-MAD-S 1.6, learned from r²SCAN without spin), with D3(BJ) added. For binding, the whole precursor was dropped on the layer from up to 32 starts, and the lowest were briefly annealed with the layer. A reaction's own start counts as bound too, unless the potential's way in to it has a hump that would hinder it. A lower start behind such a hump is noted, or listed as a reaction if it binds by over 1.8 eV. Each search's energies count from the lowest, in DFT, of a few forms of the layer alone, among them any lower one that it had itself made. These reactions were searched, unless a note says otherwise: the sort that is fastest on the clean face and up to two others, at the roomiest places that the layer leaves, and the likeliest of a few sorts of attack on the inhibitor. For each, the precursor was lowered into the layer from up to 32 starts, held with its bonds half made, and annealed. The lowest structures were climbed to saddles, or scanned along those bonds. Where the top was low, the precursor was also drawn back out by stages, to look for a higher point on its way in. DFT then converged the best path's top and its products, but didn't follow the path between them. A saddle has a negative curvature in DFT along the reacting bonds, and may have soft unstable motions besides. Where none was reached, the top is a structure that springs held, without the springs' energy, which can lie above or below the true saddle. Where the way in has a top too, the values are for the one whose free energy at 500 K is estimated to be higher, and each rate takes whichever is higher by its own method and temperature. A second learned potential also annealed some of the best structures, and its structure is used where DFT found that clearly lower. A lower pose or path, or another reaction altogether, may exist.", "states": "All of these are r²SCAN+rVV10's, unless a key names another method. An atom's number is its place in the cell, and a bonded neighbour is any atom within about 1.3 times the sum of the covalent radii, which at a saddle can be a mere contact. Energies count from the surface before the step, with any arriving gas far away. A slab's gap and edges are those of the whole thin slab at its k-points, surface states and underside included, so they aren't the material's own. The dipole is the whole cell's, and is positive where its positive end is on top. The room above a site is the mean distance to the inhibitors' nearest heavy atom from points 1.5, 3 and 4.5 Å above it, each counted up to 6 Å. Positions are those of the precursor and the atoms that hold it, with the vacuum along +z.", "rates": "Rates are by transition-state theory, from each named method's energies on r²SCAN+rVV10's structures, with a value for each temperature. The spread is the range of the methods' logarithms. rev-vdW-DF2 and optB88-vdW are close kin, so their agreement shows little. Gases are ideal, with their translation, rigid rotation, symmetry number and spin. Estimated vibrations come from a rule of ours, which turns a gas's rigid motions into soft vibrations and is fitted to calculated ones, so their prefactors are only typical ones. On 919 calculated states, most of them outside that fit, it misses the free energy's thermal part by 12% on average (about 13-fold in a rate at 280 °C), and by far more with bulky ligands, so it's shifted to match a like calculated state where there is one. For a bulky precursor that is bonded or reacting on an insulator's layer, that shift instead comes from fits of ours to how tightly its structure is held, made on about 4,000 calculated states. With each face left out in turn, they miss those states' thermal part by 5% on average (about threefold in a rate at 250 °C). They're less sure in the most crowded states, and at a top that is no saddle. Every site is taken to cover 0.2 nm², to match the calculated one, to ignore its neighbours and to trap each molecule that strikes it while it's empty. Desorption follows from that by detailed balance. “At once” marks a constant over kT/h, about 10¹³ s⁻¹, where this theory fails and no spread is given. A reaction's rate is how fast an unreacted site is converted for good, if that were its only reaction. A product can fall back until its by-product leaves, or until a further step uses it up, which is assumed to take a second. Only the time that a site spends unreacted is counted, so a rate can exceed that step's. The rate includes the wait for a molecule, so it can't exceed the collisions, and methods that all reach that limit may still differ on the barrier. Tunnelling, other conformers and a weakly bound molecule's free gliding are left out, so the spread isn't the whole error. These are single steps on an ideal face, and not rates of growth."}, "known_errors": ["This method's transition states missed our check against measurements: r²SCAN+rVV10 put 18 of 19, mostly of small molecules on silicon and metals, lower against the gas than experiments do, and was off by 0.38 eV on average (76% of their mean size, or 3.7 decades in a rate at 250 °C), and rev-vdW-DF2 by 0.30 eV (59%). A second check judged r²SCAN+rVV10's mean errors by pass marks that we fixed beforehand. Its measurements are mostly of small molecules, and its desorptions mostly of weakly bound ones, near 200 K. The 55 free-energy barriers to desorption from metals were 22% off, mostly too high, which passes, but is no better than guessing one value for all (rev-vdW-DF2 was 30% off, mostly too low, and misses). Without Au and Ag r²SCAN+rVV10's error is 32%, which would miss. The 31 on bare oxides and graphite were 18% off, which passes (rev-vdW-DF2 was 29% off, and misses). The 20 prefactors of desorption were 1.5 decades off, mostly too high, which only just passes, but is no better than guessing one value for all. The 16 free-energy barriers to a first reaction on metals were 26% off, mostly too low, which misses (rev-vdW-DF2 was 26% off, mostly too low, and misses). The 14 free-energy barriers to a layer's decomposition on metals were 51% off, mostly too high, which misses, and is no better than guessing one value for all (rev-vdW-DF2 was 50% off, and misses). The worst was four times too high, in a perfect layer that left its fragments no free site, and 3 more layers gave no value. The 10 chances that a precursor reacts at a collision were 4.2 decades off, too high in 8, which misses, and is no better than guessing one value for all (rev-vdW-DF2 was 4.0 decades off, too high in 8, and misses). About half of those references are our estimates from the dose that saturates a face, whereas the calculation is for its best site. The 12 chances that H₂ or CH₄ reacts at a collision with a metal were 1.6 decades off, too high in 12, which passes (rev-vdW-DF2 was 1.0 decades off, too high in 10, and passes). The 43 full layers' densities were 27% off, which misses. On metals the outcome was right for 42 of 43 molecules that react on heating, and 18 of 27 that leave whole, which misses. Another 5 of its slowest cases hadn't ended. No rate was checked for a precursor of Mo, Ru or Hf, on a native oxide, or for any precursor on a layer.", "The layer is one packing in a small periodic cell, on an ideal slab, and a missing molecule repeats in every cell. A real layer has a range of gaps, and boundaries and dirt, and can spread aside to make room. A co-reactant can also change it, as by hydrolysing a silane's remaining ligands. So these numbers don't say whether a real film grows. No barrier in a layer has been checked against a measurement.", "Forty cases on layers were searched again, from another seed and with twice the effort. In r²SCAN+rVV10, 76 bound states moved by 0.06 eV on average (5% of the binding), and three were lower by 0.2 to 0.9 eV. 126 reactions' tops moved by 0.15 eV (13% of their mean distance from the gas's level): 12 were lower by 0.2 to 1.3 eV, and 14 higher by 0.2 to 1.0. So the fastest rate at 250 °C moved over a hundredfold on 17 of 75 faces. Both searches share their potentials and their rules for sites, and can miss the same path.", "Outside the rates, energies are electronic ones, extrapolated to no smearing, with no zero-point, thermal or entropy terms and no spin–orbit coupling. They hold for this slab and coverage, and the slab's size wasn't varied for this case.", "These are calculated steps on ideal slabs, and no forecast of whether or where a film grows, even where the methods agree. A rule that we built on such steps called 22 of 50 published cases of selective deposition rightly (44%), where always saying “no selectivity” gets 25."], "doubts": ["This is one patch of 1.2 nm² of one glass, whose sites differ from each other and from other patches'."], "on_the_full_layer": {"the_layer_alone": {"room_above_the_roomiest_site_Å": 2.8, "gap_eV": {"r²SCAN+rVV10": 3.54, "HSE06-D3(BJ)": 4.45}, "band_edges_from_the_vacuum_eV": {"r²SCAN+rVV10": {"highest_filled": -4.74, "lowest_empty": -1.2}, "HSE06-D3(BJ)": {"highest_filled": -5.23, "lowest_empty": -0.79}}, "dipole_e_Å": 0.58}, "binding": {"value": {"quantity": "adsorption energy of the whole precursor, which is negative where it binds", "eV": {"r²SCAN+rVV10": -0.62, "HSE06-D3(BJ)": -0.6, "optB88-vdW": -0.79, "rev-vdW-DF2": -0.56, "ωB97M-V": -0.63}, "agreement": "The slab's 5 methods with dispersion agree on the sign, and span 0.23 eV, or 37% of r²SCAN+rVV10's value."}, "held_by": "hydrogen bonding of its O to the face's H", "shortest_distances_Å": {"its O to the face's H": 2.0}, "height_of_its_Ru_above_the_undisturbed_layer's_highest_heavy_atom_Å": 1.4, "bader_charge_of_the_bound_molecule_e": -0.01}, "reactions": [{"sort": "loss of its CO to the gas", "equation": "Ru(tmm)(CO)₃ → Ru(tmm)(CO)₂* + CO"}, {"sort": "addition of the face's O–H to its tmm ligand and its Ru", "equation": "O–H* + Ru(tmm)(CO)₃ → O–Ru(CO)₃(tmm·H)*", "outcome": "DFT converged a saddle, which in the learned potential leads from the whole precursor to the products. On the way in between the inhibitors, the potential found no hump that lay above both its own top of the reaction and a level 1.1 eV under the gas.", "values": [{"quantity": "energy of the saddle, from the layer and the gas apart", "eV": {"r²SCAN+rVV10": 2.03, "HSE06-D3(BJ)": 2.31, "optB88-vdW": 1.88, "rev-vdW-DF2": 2.27, "ωB97M-V": 2.06}, "agreement": "The slab's 5 methods with dispersion agree on the sign, and span 0.43 eV, or 21% of r²SCAN+rVV10's value."}, {"quantity": "barrier, from the bound precursor to the saddle", "eV": {"r²SCAN+rVV10": 2.65, "HSE06-D3(BJ)": 2.91, "optB88-vdW": 2.67, "rev-vdW-DF2": 2.83, "ωB97M-V": 2.7}, "agreement": "The slab's 5 methods with dispersion span 0.26 eV, or 10% of r²SCAN+rVV10's value."}, {"quantity": "that top less the same reaction's on the clean face, each from its own reactants apart, in its own cell and at its own best site, which needn't be the same one", "eV": {"r²SCAN+rVV10": 1.74, "HSE06-D3(BJ)": 1.91, "optB88-vdW": 1.62, "rev-vdW-DF2": 1.74, "ωB97M-V": 1.51}, "agreement": "The slab's 5 methods with dispersion agree on the sign, and span 0.40 eV, or 23% of r²SCAN+rVV10's value."}, {"quantity": "reaction energy with all the products on the surface, from the layer and the gas apart", "eV": {"r²SCAN+rVV10": 0.74, "HSE06-D3(BJ)": 0.99, "optB88-vdW": 0.65, "rev-vdW-DF2": 1.12, "ωB97M-V": 0.46}, "agreement": "The slab's 5 methods with dispersion agree on the sign, and span 0.66 eV, or 89% of r²SCAN+rVV10's value."}], "states": [{"state": "the reaction's top", "energy_eV": 2.03, "lengths_Å": {"H95–C157": 1.47, "Ru154–O94": 2.32, "O94–H95": 1.16, "Ru154–C157": 3.22}, "height_of_its_Ru_above_the_undisturbed_layer's_highest_heavy_atom_Å": -1.6, "bonded_neighbours_Å": {"O94": "H95 1.16, Hf55 2.12, Hf84 2.57, Ru154 2.32", "H95": "O94 1.16", "Ru154": "C167 1.83, C165 1.91, C169 1.94, C155 2.19, C158 2.24, C156 2.36, O94 2.32"}, "bader_charges_e": {"O94": -1.28, "H95": 0.46, "Ru154": 1.01, "C157": -0.18}, "gap_eV": {"r²SCAN+rVV10": 2.2, "HSE06-D3(BJ)": 3.13}, "dipole_e_Å": 0.38}, {"state": "the products on the surface", "energy_eV": 0.74, "lengths_Å": {"H95–C157": 1.08, "Ru154–O94": 2.21, "O94–H95": 2.89, "Ru154–C157": 3.23}, "height_of_its_Ru_above_the_undisturbed_layer's_highest_heavy_atom_Å": -2.1, "bonded_neighbours_Å": {"O94": "Hf55 2.06, Hf84 2.19, Ru154 2.21", "H95": "C157 1.08", "Ru154": "C167 1.84, C165 1.92, C169 1.94, C155 2.22, C156 2.24, C158 2.29, O94 2.21", "C157": "H95 1.08, H161 1.09, H162 1.09, C156 1.49"}, "bader_charges_e": {"O94": -1.27, "H95": 0.03, "Ru154": 1.04, "C157": 0.04}, "gap_eV": {"r²SCAN+rVV10": 2.21, "HSE06-D3(BJ)": 3.15}, "dipole_e_Å": 0.7}], "positions_Å": {"the reaction's top": "Hf55 4.22 4.95 17.07; Hf84 1.86 6.81 15.43; O94 2.82 6.38 17.77; H95 1.73 6.05 18.00; Ru154 2.85 7.52 19.80; C155 0.83 8.24 19.36; C156 0.61 6.81 19.55; C157 0.35 5.97 18.48; C158 1.21 6.34 20.77; H159 0.49 8.89 20.16; H160 0.65 8.63 18.36; H161 0.25 4.90 18.67; H162 -0.23 6.36 17.65; H163 1.30 5.27 20.90; H164 0.96 6.87 21.69; C165 3.91 8.85 18.94; O166 4.54 9.75 18.63; C167 2.75 8.58 21.28; O168 2.67 9.27 22.20; C169 4.11 6.38 20.73; O170 4.62 5.77 21.56"}}], "not_searched": ["No attack on the inhibitor was searched, since none of the usual sorts suits it and this precursor."], "rates": {"celsius": [150, 250, 350], "gas_pressure_Pa": 10, "log10_collisions_with_a_site_per_second": [4.2, 4.2, 4.1], "the_whole_molecule": {"vibrations": "estimated", "entropy_of_adsorption_J_per_mol_K_at_250_C_and_1_bar": -184, "desorption": {"log10_prefactor_per_second_at_250_C": 17.6, "arrhenius_activation_energy_eV_at_250_C": {"r²SCAN+rVV10": 0.5, "optB88-vdW": 0.68, "HSE06-D3(BJ)": 0.49, "ωB97M-V": 0.52}, "log10_rate_constant_per_second": {"r²SCAN+rVV10": [11.5, 12.7, "at once"], "rev-vdW-DF2": [12.2, "at once", "at once"], "optB88-vdW": [9.5, 11.1, 12.1], "HSE06-D3(BJ)": [11.7, 12.9, "at once"], "ωB97M-V": [11.3, 12.5, "at once"], "spread": [2.7, null, null]}}, "log10_share_of_sites_taken_if_it_did_not_react": {"r²SCAN+rVV10": [-7.3, -8.5, -9.3], "rev-vdW-DF2": [-7.9, -9.0, -9.8], "optB88-vdW": [-5.3, -6.9, -7.9], "HSE06-D3(BJ)": [-7.5, -8.7, -9.5], "ωB97M-V": [-7.1, -8.4, -9.2], "spread": [2.6, 2.1, 1.9]}}, "reactions": [{"equation": "Ru(tmm)(CO)₃ → Ru(tmm)(CO)₂* + CO"}, {"equation": "O–H* + Ru(tmm)(CO)₃ → O–Ru(CO)₃(tmm·H)*", "note": "By r²SCAN+rVV10 at 250 °C its product mostly falls back, so its rate rests on the assumed further step, and would be higher if that is quicker.", "vibrations": "estimated", "over_its_transition_state_from_the_bound_molecule": {"log10_prefactor_per_second_at_250_C": 11.2, "arrhenius_activation_energy_eV_at_250_C": {"r²SCAN+rVV10": 2.55, "rev-vdW-DF2": 2.73, "optB88-vdW": 2.56, "HSE06-D3(BJ)": 2.8, "ωB97M-V": 2.6}, "log10_rate_constant_per_second": {"r²SCAN+rVV10": [-19.1, -13.3, -9.4], "rev-vdW-DF2": [-21.3, -15.1, -10.8], "optB88-vdW": [-19.3, -13.5, -9.5], "HSE06-D3(BJ)": [-22.2, -15.8, -11.4], "ωB97M-V": [-19.7, -13.8, -9.8], "spread": [3.1, 2.5, 2.0]}}, "log10_reverse_rate_constant_per_second": {"r²SCAN+rVV10": [-1.2, 1.5, 3.3], "rev-vdW-DF2": [0.6, 2.9, 4.5], "optB88-vdW": [-0.4, 2.1, 3.9], "HSE06-D3(BJ)": [-1.4, 1.3, 3.2], "ωB97M-V": [-4.9, -1.5, 0.8], "spread": [5.5, 4.4, 3.7]}, "log10_rate_of_first_reaching_its_product_per_site_per_second": {"r²SCAN+rVV10": [-26.4, -21.9, -18.7], "rev-vdW-DF2": [-29.2, -24.1, -20.6], "optB88-vdW": [-24.6, -20.4, -17.4], "HSE06-D3(BJ)": [-29.7, -24.5, -20.9], "ωB97M-V": [-26.8, -22.2, -19.0], "spread": [5.1, 4.1, 3.5]}, "log10_rate_per_site_per_second_if_it_were_the_only_reaction": {"r²SCAN+rVV10": [-26.5, -23.4, -22.1], "rev-vdW-DF2": [-29.9, -27.0, -25.1], "optB88-vdW": [-24.7, -22.5, -21.3], "HSE06-D3(BJ)": [-29.7, -25.8, -24.1], "ωB97M-V": [-26.8, -22.2, -19.9], "spread": [5.2, 4.8, 5.2]}}]}}, "on_the_layer_with_one_molecule_missing": {"the_layer_alone": {"room_above_the_roomiest_site_Å": 4.0, "gap_eV": {"r²SCAN+rVV10": 3.45, "HSE06-D3(BJ)": 4.34}, "band_edges_from_the_vacuum_eV": {"r²SCAN+rVV10": {"highest_filled": -4.76, "lowest_empty": -1.31}, "HSE06-D3(BJ)": {"highest_filled": -5.27, "lowest_empty": -0.92}}, "dipole_e_Å": 0.5}, "binding": {"value": {"quantity": "adsorption energy of the whole precursor, which is negative where it binds", "eV": {"r²SCAN+rVV10": -0.79, "HSE06-D3(BJ)": -0.9, "optB88-vdW": -1.0, "rev-vdW-DF2": -0.69, "ωB97M-V": -0.88}, "agreement": "The slab's 5 methods with dispersion agree on the sign, and span 0.31 eV, or 39% of r²SCAN+rVV10's value."}, "held_by": "no bond or hydrogen bond, going by distances", "shortest_distances_Å": {"its C to the face's H": 2.38}, "height_of_its_Ru_above_the_undisturbed_layer's_highest_heavy_atom_Å": -0.5, "bader_charge_of_the_bound_molecule_e": 0.0}, "reactions": [{"sort": "loss of its CO to the gas", "equation": "Ru(tmm)(CO)₃ → Ru(tmm)(CO)₂* + CO", "outcome": "DFT converged a saddle, which in the learned potential leads from the whole precursor to the products. On the way in between the inhibitors, the potential found no hump that lay above both its own top of the reaction and a level 1.1 eV under the gas.", "values": [{"quantity": "energy of the saddle, from the layer and the gas apart", "eV": {"r²SCAN+rVV10": 1.25, "HSE06-D3(BJ)": 1.17, "optB88-vdW": 0.99, "rev-vdW-DF2": 1.44, "ωB97M-V": 0.92}, "agreement": "The slab's 5 methods with dispersion agree on the sign, and span 0.52 eV, or 42% of r²SCAN+rVV10's value."}, {"quantity": "barrier, from the bound precursor to the saddle", "eV": {"r²SCAN+rVV10": 2.04, "HSE06-D3(BJ)": 2.08, "optB88-vdW": 2.0, "rev-vdW-DF2": 2.12, "ωB97M-V": 1.8}, "agreement": "The slab's 5 methods with dispersion span 0.32 eV, or 16% of r²SCAN+rVV10's value."}, {"quantity": "that top less the same reaction's on the clean face, each from its own reactants apart, in its own cell and at its own best site, which needn't be the same one", "eV": {"r²SCAN+rVV10": 0.54, "HSE06-D3(BJ)": 0.46, "optB88-vdW": 0.42, "rev-vdW-DF2": 0.55, "ωB97M-V": 0.21}, "agreement": "The slab's 5 methods with dispersion agree on the sign, and span 0.34 eV, or 63% of r²SCAN+rVV10's value."}, {"quantity": "reaction energy with all the products on the surface, from the layer and the gas apart", "eV": {"r²SCAN+rVV10": 1.06, "HSE06-D3(BJ)": 1.08, "optB88-vdW": 0.86, "rev-vdW-DF2": 1.3, "ωB97M-V": 0.75}, "agreement": "The slab's 5 methods with dispersion agree on the sign, and span 0.55 eV, or 52% of r²SCAN+rVV10's value."}, {"quantity": "reaction energy with its last product in the gas, from the layer and the gas apart", "eV": {"r²SCAN+rVV10": 1.18, "HSE06-D3(BJ)": 1.05, "optB88-vdW": 0.95, "rev-vdW-DF2": 1.3, "ωB97M-V": 0.83}, "agreement": "The slab's 5 methods with dispersion agree on the sign, and span 0.47 eV, or 40% of r²SCAN+rVV10's value."}], "states": [{"state": "the reaction's top", "energy_eV": 1.25, "lengths_Å": {"Ru138–O97": 2.89, "Ru138–C151": 3.15}, "height_of_its_Ru_above_the_undisturbed_layer's_highest_heavy_atom_Å": -1.4, "bonded_neighbours_Å": {"O97": "H98 0.97, Hf55 2.20, Hf79 2.20", "C151": "O152 1.13"}, "bader_charges_e": {"O97": -1.29, "Ru138": 0.84, "C151": 1.17}, "gap_eV": {"r²SCAN+rVV10": 1.91, "HSE06-D3(BJ)": 2.84}, "dipole_e_Å": 0.28}, {"state": "the products on the surface", "energy_eV": 1.06, "lengths_Å": {"Ru138–O97": 2.46, "Ru138–C151": 4.91}, "height_of_its_Ru_above_the_undisturbed_layer's_highest_heavy_atom_Å": -1.6, "bonded_neighbours_Å": {"O97": "H98 0.97, Hf55 2.26, Hf79 2.28", "C151": "O152 1.13, Hf73 2.62"}, "bader_charges_e": {"O97": -1.29, "Ru138": 0.87, "C151": 1.16}, "gap_eV": {"r²SCAN+rVV10": 2.43, "HSE06-D3(BJ)": 3.46}, "dipole_e_Å": 0.11}, {"state": "the surface without what leaves", "energy_eV": 1.18, "lengths_Å": {"Ru138–O97": 2.35}, "height_of_its_Ru_above_the_undisturbed_layer's_highest_heavy_atom_Å": -1.7, "bonded_neighbours_Å": {"O97": "H98 0.98, Hf55 2.22, Hf79 2.24, Ru138 2.35"}, "bader_charges_e": {"O97": -1.3, "Ru138": 0.89}, "gap_eV": {"r²SCAN+rVV10": 3.09, "HSE06-D3(BJ)": 4.02}, "dipole_e_Å": 0.1}]}, {"sort": "addition of the face's O–H to its tmm ligand and its Ru", "equation": "O–H* + Ru(tmm)(CO)₃ → O–Ru(CO)₃(tmm·H)*"}], "not_searched": ["No attack on the inhibitor was searched, since none of the usual sorts suits it and this precursor."], "rates": {"celsius": [150, 250, 350], "gas_pressure_Pa": 10, "log10_collisions_with_a_site_per_second": [4.2, 4.2, 4.1], "the_whole_molecule": {"vibrations": "estimated", "entropy_of_adsorption_J_per_mol_K_at_250_C_and_1_bar": -184, "desorption": {"log10_prefactor_per_second_at_250_C": 17.6, "arrhenius_activation_energy_eV_at_250_C": {"r²SCAN+rVV10": 0.67, "rev-vdW-DF2": 0.57, "optB88-vdW": 0.89, "HSE06-D3(BJ)": 0.79, "ωB97M-V": 0.77}, "log10_rate_constant_per_second": {"r²SCAN+rVV10": [9.5, 11.1, 12.1], "rev-vdW-DF2": [10.7, 12.0, 12.9], "optB88-vdW": [6.9, 9.0, 10.3], "HSE06-D3(BJ)": [8.1, 9.9, 11.1], "ωB97M-V": [8.3, 10.1, 11.3], "spread": [3.8, 3.0, 2.6]}}, "log10_share_of_sites_taken_if_it_did_not_react": {"r²SCAN+rVV10": [-5.3, -6.9, -8.0], "rev-vdW-DF2": [-6.5, -7.9, -8.8], "optB88-vdW": [-2.7, -4.8, -6.2], "HSE06-D3(BJ)": [-3.9, -5.8, -7.0], "ωB97M-V": [-4.1, -6.0, -7.2], "spread": [3.8, 3.1, 2.6]}}, "reactions": [{"equation": "Ru(tmm)(CO)₃ → Ru(tmm)(CO)₂* + CO", "vibrations": "estimated", "over_its_transition_state_from_the_bound_molecule": {"log10_prefactor_per_second_at_250_C": 13.0, "arrhenius_activation_energy_eV_at_250_C": {"r²SCAN+rVV10": 2.01, "rev-vdW-DF2": 2.1, "optB88-vdW": 1.97, "HSE06-D3(BJ)": 2.05, "ωB97M-V": 1.77}, "log10_rate_constant_per_second": {"r²SCAN+rVV10": [-11.0, -6.4, -3.3], "rev-vdW-DF2": [-12.0, -7.2, -4.0], "optB88-vdW": [-10.5, -6.0, -3.0], "HSE06-D3(BJ)": [-11.4, -6.8, -3.6], "ωB97M-V": [-8.2, -4.1, -1.4], "spread": [3.8, 3.1, 2.6]}}, "log10_reverse_rate_constant_per_second": {"r²SCAN+rVV10": [11.2, 11.6, 11.9], "rev-vdW-DF2": [11.8, 12.1, 12.3], "optB88-vdW": [11.9, 12.1, 12.3], "HSE06-D3(BJ)": [12.3, 12.5, 12.6], "ωB97M-V": [11.4, 11.7, 12.0], "spread": [1.1, 0.9, 0.7]}, "desorption_of_its_by_product": "at once", "log10_chance_that_a_colliding_molecule_reacts_before_it_leaves": {"r²SCAN+rVV10": [-20.5, -17.5, -15.4], "rev-vdW-DF2": [-22.7, -19.3, -16.9], "optB88-vdW": [-17.4, -15.0, -13.3], "HSE06-D3(BJ)": [-19.6, -16.7, -14.8], "ωB97M-V": [-16.5, -14.3, -12.7], "spread": [6.2, 5.0, 4.2]}, "log10_rate_per_site_per_second_if_it_were_the_only_reaction": {"r²SCAN+rVV10": [-16.2, -13.3, -11.2], "rev-vdW-DF2": [-18.5, -15.1, -12.8], "optB88-vdW": [-13.2, -10.8, -9.2], "HSE06-D3(BJ)": [-15.3, -12.6, -10.6], "ωB97M-V": [-12.3, -10.1, -8.6], "spread": [6.2, 5.0, 4.2]}}, {"equation": "O–H* + Ru(tmm)(CO)₃ → O–Ru(CO)₃(tmm·H)*"}]}}, "run_times": ["annealing of the layer with the learned potential PET-MAD and D3(BJ), 2 runs (137 to 153 atoms): 603 to 950 s each on 16 vCPUs (AMD EPYC).", "search for the precursor's poses on the layer with the learned potential PET-MAD and D3(BJ), 2 runs (154 to 170 atoms): 867 to 873 s each on 16 vCPUs (AMD EPYC).", "search for the precursor's reaction in the layer with the learned potential PET-MAD and D3(BJ), 4 runs (154 to 170 atoms): 2,743 to 3,359 s each on 16 vCPUs (AMD EPYC, Intel Xeon).", "r²SCAN+rVV10 relaxation of a molecule in the DFT code, with the learned potential PET-MAD choosing the steps, 2 runs (2 to 17 atoms): 14 to 42 s each on 8 vCPUs (AMD EPYC).", "r²SCAN+rVV10 single point of a molecule in the DFT code, with a search for lower electronic states, 2 runs (2 to 17 atoms): 18 to 45 s each on 8 vCPUs (AMD EPYC).", "r²SCAN+rVV10 relaxation, with the learned potential PET-MAD choosing the steps, 21 runs (137 to 170 atoms): 39 to 265 s each on 16 vCPUs (AMD EPYC, Intel Xeon).", "anneals by molecular dynamics, and relaxations with a learned potential, and not DFT, 8 runs (154 to 170 atoms): 58 to 218 s each on one shared H100.", "r²SCAN+rVV10 single point, with a search for lower electronic states, 13 runs (137 to 170 atoms): 186 to 552 s each on 16 vCPUs (AMD EPYC, Intel Xeon).", "r²SCAN+rVV10 held relaxation, with the learned potential PET-MAD choosing the steps, 3 runs (170 atoms): 122 to 437 s each on 16 vCPUs (AMD EPYC, Intel Xeon).", "r²SCAN+rVV10 search for a saddle in the DFT code, with the learned potential PET-MAD choosing the steps, 5 runs (154 to 170 atoms): 129 to 610 s each on 16 vCPUs (AMD EPYC, Intel Xeon).", "rev-vdW-DF2 single point, with a search for lower electronic states, 2 runs (137 to 153 atoms): 76 to 144 s each on 16 vCPUs (AMD EPYC, Intel Xeon).", "optB88-vdW single point, with a search for lower electronic states, 2 runs (137 to 153 atoms): 61 to 195 s each on 16 vCPUs (AMD EPYC, Intel Xeon).", "HSE06-D3(BJ) single point, with a search for lower electronic states (153 atoms): 21 s on one H100.", "ωB97M-V single point, with a search for lower electronic states (153 atoms): 46 s on one H100.", "rev-vdW-DF2 single point of a molecule in the DFT code, with a search for lower electronic states, 2 runs (2 to 17 atoms): 12 to 36 s each on 8 vCPUs (AMD EPYC).", "optB88-vdW single point of a molecule in the DFT code, with a search for lower electronic states, 2 runs (2 to 17 atoms): 10 to 38 s each on 8 vCPUs (AMD EPYC).", "HSE06-D3(BJ) single point of a molecule in the DFT code, with a search for lower electronic states (17 atoms): 16 s on one H200.", "ωB97M-V single point of a molecule in the DFT code, with a search for lower electronic states (17 atoms): 24 s on one H200.", "HSE06-D3(BJ) single point of a molecule in the DFT code, with a search for lower electronic states (2 atoms): 11 s on 8 vCPUs (AMD EPYC).", "ωB97M-V single point of a molecule in the DFT code, with a search for lower electronic states (2 atoms): 28 s on 8 vCPUs (AMD EPYC).", "rev-vdW-DF2 single points on 5 structures in the DFT code, with a search for lower electronic states (170 atoms): 370 s on 16 vCPUs (AMD EPYC).", "optB88-vdW single points on 5 structures in the DFT code, with a search for lower electronic states (170 atoms): 420 s on 16 vCPUs (AMD EPYC).", "HSE06-D3(BJ) single points on 5 structures in the DFT code, with a search for lower electronic states (170 atoms): 123 s on one H100.", "ωB97M-V single points on 5 structures in the DFT code, with a search for lower electronic states (170 atoms): 324 s on one H100.", "HSE06-D3(BJ) single point, with a search for lower electronic states (137 atoms): 26 s on one H200.", "ωB97M-V single point, with a search for lower electronic states (137 atoms): 1,716 s on 16 vCPUs (AMD EPYC).", "rev-vdW-DF2 single points on 6 structures in the DFT code, with a search for lower electronic states (154 atoms): 312 s on 16 vCPUs (AMD EPYC).", "optB88-vdW single points on 6 structures in the DFT code, with a search for lower electronic states (154 atoms): 425 s on 16 vCPUs (AMD EPYC).", "HSE06-D3(BJ) single points on 6 structures in the DFT code, with a search for lower electronic states (154 atoms): 132 s on one H100.", "ωB97M-V single points on 6 structures in the DFT code, with a search for lower electronic states (154 atoms): 339 s on one H100."]}